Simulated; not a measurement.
{"formula": "AsI", "space_group": "C2/m", "property": "Bader charges", "method": {"name": "r²SCAN+rVV10, with Bader's analysis of the density", "program": "our DFT code", "known_error": "In our tests on over 100 crystals, our DFT code's and VASP's mean charges of an element differed by 0.01 e in the median, and by about 0.3 e at most, in perchlorates, where our DFT code's match a calculation with all the electrons."}, "notes": ["Sites are numbered by element in the order of the structure's list, and are given only where an element's atoms differ by 0.05 e or more.", "A Bader charge is not an oxidation state: in a salt it's usually smaller, and in an alloy it also counts how the atoms share the space.", "Our own script averages the atoms' charges, and gives any maximum of the density on a bond between two like atoms of a non-metal or metalloid to those atoms.", "The values leave out spin–orbit coupling."], "caution": "The crystal's structure or ground state is in some doubt; see the notes after the results.", "values": {"mean_charges_e": {"As": 0.23, "I": -0.23}, "charges_of_unlike_sites_e": {"As1": 0.03, "As2": 0.43}, "mean_basin_volumes_Å3": {"As": 23.6, "I": 41.4}}, "structure": {"cell": {"a": 14.281, "b": 3.897, "c": 9.616, "beta": 103.7}, "sites": [["As", "4i", 0.1931, 0, 0.0044], ["As", "4i", 0.2085, 0, 0.2722], ["I", "4i", 0.1432, 0, 0.6285], ["I", "4i", 0.4409, 0, 0.7832]], "relaxed_in": "r²SCAN+rVV10", "starting_structure": "a calculated one from the Alexandria database"}, "ground_state": {"method": "r²SCAN+rVV10", "program": "our DFT code", "energy_above_hull_meV_per_atom": 40, "magnetic_order": "none"}, "notes_on_the_results": {"notes": ["The remaining notes are on the crystal's structure and ground state.", "At its size, the gap in r²SCAN+rVV10 is typically 20 to 40% too narrow, by our tests, and can be under half the real one."]}, "run_times": {"this_property": ["Our DFT code, r²SCAN+rVV10 single point with Bader charges (8 atoms, 144 k-points): 40 s on 4 vCPUs (Intel Xeon)."]}}